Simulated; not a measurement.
{"material": "Au(001) on LiTaO₃(11−20) (lithium niobate structure)", "family": "metal films on oxides and halides", "design": {"metal": "Au(001)", "substrate": "LiTaO3(11-20)"}, "interface": "Au(001) on LiTaO₃(11−20) (lithium niobate structure)", "metal_structure": "fcc", "model": "A clean film on a clean face, at 0 K. It is strained to a common cell with at least six of its atoms to a layer, and never to a smaller one or a multiple of that, even where the two lattices match, so it usually meets the face at many different sites. The work of adhesion is the work to part them, or twice the metal's surface energy if that is less. The contact angle follows from it by the Young–Dupré equation.", "method": "r²SCAN+rVV10 with PAW, in the DFT code. The learned potential PET-MAD searched for the face's reconstruction and the film's placing, and DFT relaxed the lowest that it found, with the ceramic's lower half held and the film's outer layers rigid. There is no dipole correction. The search had left different reconstructions on the slab's top and its underside, and the film was laid on each. The first is the top's, and the second is the underside's, copied to the top. The work is counted from the more stable interface, which is the first, to the lower of the two bare slabs and of the two free films. The structures, the distances and the work before the sides relax are that interface's. The ceramic's surface energy is that of a slab with the lower of those two reconstructions on both sides, by r²SCAN+rVV10, with its own PAW datasets and a smooth cutoff centred on 540 eV. The metal's surface energy is for the film's own strain, by r²SCAN+rVV10, with its own PAW datasets and a smooth cutoff centred on 420 eV. The crystal was strained in the plane as the film is, and its planes' spacing was relaxed. A slab of eight such planes, with one cell in the plane and so no room to reconstruct, was relaxed, and counted from that crystal. With no strain that method gives 1.38 J/m², against 1.39 at 450 eV in the DFT code. Each material's crystal and the ceramic's surface energy were calculated once beforehand, and aren't among this design's timed runs. The crystals are from the DFT code.", "check_against_measurements": {"summary": "The work of adhesion was compared with published wetting, mostly read at second hand (Harding 1970, Ogino 1973, Li 1992, Gladkikh 2015, and others). Nearly all is of liquid drops, whose works were divided by 0.78, the median ratio of the liquids' measured tensions to the calculated surface energies. On 46 pairs, changes were 0.73 J/m² off, against 0.84 for predicting none, but changes of substrate alone were no better than predicting none, and Fe, Co and Ni on silica came out about 1 J/m² too low. So the least change is supported only for a change of metal. A single contact angle, fitted to all pairs, does better, at 0.60. Pairs that reacted in the laboratory were left out, though some are allowed here, such as Ti on MgO. The angle was not scored, and the height and the barrier are unchecked. Three pairs that were found later, on Y₂O₃ and BaTiO₃, were missed by 0.4 to 0.6 J/m², and leave those figures nearly as they are. Only 16 of the listed crystals were compared, so the rest are unchecked, as are films of Sb, Bi and compounds.", "properties": {"work of adhesion": {"bar": "missed, with an error in a change of 0.73 J/m² where at most 0.45 was allowed, and 73% of signs right where 80% were needed", "least_change_taken_as_resolved": "0.8 J/m²"}}, "failed": {"a work of adhesion's change between two substrates": "an error in a change of 0.68 J/m², against a bar of 0.45 and 0.60 for predicting no change"}}, "warnings": ["There is no Hubbard U, and no spin unless the metal is a magnet, so electrons that pass to the oxide's cations are poorly described."], "caution": "Some of these results are doubtful; see the notes after them.", "work_of_adhesion_J_per_m2": 0.54, "work_to_part_J_per_m2": 0.54, "work_to_part_before_sides_relax_J_per_m2": 0.92, "work_to_part_by_PET_MAD_J_per_m2": null, "given_back_as_sides_relax_J_per_m2": null, "contact_angle_degrees": 129, "metal_surface_energy_J_per_m2": 1.48, "ceramic_surface_energy_mean_of_both_faces_J_per_m2": 1.48, "first_layer_above_highest_ceramic_atom_angstrom": 2.01, "first_layer_to_nearest_ceramic_atom": {"Au–O": {"least_angstrom": 2.26, "mean_angstrom": 2.61, "film_atoms": 9, "film_atoms_near_the_least": 5, "near_means_within_angstrom": 0.35}, "Au–Li": {"least_angstrom": 2.96, "mean_angstrom": 3.32, "film_atoms": 9, "film_atoms_near_the_least": 5, "near_means_within_angstrom": 0.35}, "Au–Ta": {"least_angstrom": 3.18, "mean_angstrom": 3.5, "film_atoms": 9, "film_atoms_near_the_least": 5, "near_means_within_angstrom": 0.35}}, "in_the_top_angstrom_of_a_cell_of_the_bare_face": "3 O, 2 Li and 1 Ta, for the reconstruction under the film", "area_angstrom2": 81.3, "film_principal_strains": [0.0549, 0.0187], "angle_as_laid_between_film_shortest_in_plane_bond_and_face_shortest_repeat_degrees": 32.8, "k_mesh": [3, 3, 1], "electron_barrier_with_HSE06_edges_eV": 1.44, "ceramic_HSE06_gap_on_its_mesh_eV": 5.5, "barrier_range_over_the_middle_atoms_eV": 0.77, "barrier_definition": "The bulk's HSE06 conduction edge, lined up on the electrostatic potential at the slab's middle atoms, less the slab's r²SCAN+rVV10 Fermi level. The range is the span of those atoms' line-ups. That span is between single sites of a thin, relaxed slab, and isn't the mean's error. In 173 test designs the innermost atoms alone moved the mean by at most about 0.25 eV.", "crystals": ["LiTaO₃ is indexed in R3c, with a = 5.116 Å, c = 13.763 Å, as DFT relaxed it. It started from the Crystallography Open Database's entry 2101846, which PET-MAD relaxed first."], "structure_relaxed_by_PET_MAD": {"cell_angstrom": [[-6.998, 5.435, 0.0], [-7.961, -5.435, 0.0], [0.0, 0.0, 29.598]], "elements": ["O", "O", "O", "O", "O", "O", "Li", "Li", "Li", "Li", "Ta", "Ta", "Ta", "Ta", "O", "O", "O", "O", "O", "O", "O", "O", "O", "O", "O", "O", "Li", "Li", "Li", "Li", "Ta", "Ta", "Ta", "Ta", "O", "O", "O", "O", "O", "O", "O", "O", "O", "O", "O", "O", "Li", "Li", "Li", "Li", "Ta", "Ta", "Ta", "Ta", "O", "O", "O", "O", "O", "O", "O", "O", "O", "O", "O", "O", "Li", "Li", "Li", "Li", "Ta", "Ta", "Ta", "Ta", "O", "O", "O", "O", "O", "O", "Au", "Au", "Au", "Au", "Au", "Au", "Au", "Au", "Au", "Au", "Au", "Au", "Au", "Au", "Au", "Au", "Au", "Au", "Au", "Au", "Au", "Au", "Au", "Au", "Au", "Au", "Au", "Au", "Au", "Au", "Au", "Au", "Au", "Au", "Au", "Au"], "positions_angstrom": [[-5.466, 0.146, 5.868], [-12.945, 0.146, 5.868], [-8.052, -0.55, 6.548], [-7.571, 4.885, 6.548], [-7.205, 2.365, 6.185], [-7.687, -3.07, 6.185], [-6.702, -1.518, 5.5], [-6.221, 3.917, 5.5], [-11.514, -0.266, 7.16], [-4.035, -0.266, 7.16], [-8.926, -2.094, 7.436], [-8.445, 3.341, 7.436], [-6.665, 0.72, 7.097], [-7.146, -4.715, 7.097], [-10.702, -1.953, 7.128], [-3.223, -1.953, 7.128], [-13.277, -0.723, 8.332], [-5.798, -0.723, 8.332], [-8.872, -3.904, 8.319], [-8.391, 1.531, 8.319], [-8.604, -1.261, 9.078], [-8.123, 4.174, 9.078], [-5.748, 1.802, 8.541], [-6.229, -3.633, 8.541], [-3.409, 0.478, 9.152], [-10.888, 0.478, 9.152], [-4.297, 3.025, 8.436], [-4.778, -2.41, 8.436], [-7.641, -2.754, 9.97], [-7.16, 2.681, 9.97], [-5.335, 0.293, 9.916], [-12.814, 0.293, 9.916], [-1.669, 0.529, 9.919], [-9.148, 0.529, 9.919], [-7.137, 0.518, 10.551], [-7.619, -4.917, 10.551], [-9.756, -3.256, 10.812], [-9.275, 2.178, 10.812], [-12.429, -1.285, 10.913], [-4.962, -1.289, 10.913], [-4.694, 1.413, 11.49], [-12.171, 1.421, 11.487], [-9.565, -0.506, 11.553], [-2.087, -0.489, 11.559], [-6.895, 3.244, 11.849], [-7.373, -2.201, 11.872], [-7.381, -0.049, 12.336], [-6.941, 5.411, 12.345], [-11.274, -0.051, 12.441], [-3.788, -0.027, 12.518], [-9.332, -2.211, 12.459], [-8.836, 3.245, 12.458], [-5.08, 2.972, 12.476], [-5.549, -2.456, 12.474], [-11.133, -2.223, 13.121], [-3.643, -2.205, 13.12], [-13.282, -0.559, 13.315], [-5.758, -0.547, 13.351], [-8.879, -4.002, 13.314], [-8.356, 1.438, 13.262], [-8.711, -1.281, 14.084], [-8.246, 4.168, 14.092], [-5.532, 2.207, 14.205], [-5.999, -3.232, 14.212], [-3.411, 0.545, 14.543], [-10.895, 0.512, 14.369], [-11.325, -2.542, 15.202], [-10.773, 3.05, 15.161], [-7.669, -2.465, 15.245], [-7.297, 2.925, 15.314], [-5.38, 0.271, 14.967], [-12.835, 0.258, 14.902], [-1.494, 0.627, 14.887], [-9.012, 0.61, 14.78], [-7.195, 0.408, 15.598], [-7.625, -5.033, 15.612], [-9.637, -3.264, 15.896], [-9.247, 2.119, 15.836], [-12.277, -1.11, 15.998], [-4.909, -1.147, 16.03], [-9.74, 1.778, 18.128], [-12.208, 3.391, 18.097], [-13.98, 1.13, 18.202], [-15.851, -1.23, 18.146], [-14.458, 5.36, 18.184], [-16.215, 3.062, 18.064], [-18.184, 0.537, 18.141], [-11.53, -0.548, 18.067], [-20.572, 2.224, 18.104], [-7.667, 2.065, 20.092], [-10.02, 3.863, 20.056], [-11.847, 1.453, 20.074], [-13.713, -1.007, 20.043], [-12.317, 5.641, 20.071], [-14.218, 3.259, 20.1], [-16.108, 0.867, 20.075], [-16.574, 5.054, 20.064], [-18.414, 2.678, 20.001], [-9.774, 1.749, 22.048], [-12.107, 3.561, 22.048], [-13.983, 1.145, 22.048], [-15.859, -1.27, 22.048], [-14.439, 5.372, 22.048], [-16.315, 2.957, 22.048], [-18.191, 0.541, 22.048], [-11.65, -0.667, 22.048], [-20.524, 2.353, 22.048], [-7.67, 2.051, 24.098], [-10.002, 3.862, 24.098], [-11.878, 1.447, 24.098], [-13.754, -0.968, 24.098], [-12.335, 5.674, 24.098], [-14.211, 3.259, 24.098], [-16.087, 0.843, 24.098], [-16.544, 5.07, 24.098], [-18.42, 2.655, 24.098]]}, "structure_relaxed_by_DFT": {"cell_angstrom": [[-6.998, 5.435, 0.0], [-7.961, -5.435, 0.0], [0.0, 0.0, 29.598]], "elements": ["O", "O", "O", "O", "O", "O", "Li", "Li", "Li", "Li", "Ta", "Ta", "Ta", "Ta", "O", "O", "O", "O", "O", "O", "O", "O", "O", "O", "O", "O", "Li", "Li", "Li", "Li", "Ta", "Ta", "Ta", "Ta", "O", "O", "O", "O", "O", "O", "O", "O", "O", "O", "O", "O", "Li", "Li", "Li", "Li", "Ta", "Ta", "Ta", "Ta", "O", "O", "O", "O", "O", "O", "O", "O", "O", "O", "O", "O", "Li", "Li", "Li", "Li", "Ta", "Ta", "Ta", "Ta", "O", "O", "O", "O", "O", "O", "Au", "Au", "Au", "Au", "Au", "Au", "Au", "Au", "Au", "Au", "Au", "Au", "Au", "Au", "Au", "Au", "Au", "Au", "Au", "Au", "Au", "Au", "Au", "Au", "Au", "Au", "Au", "Au", "Au", "Au", "Au", "Au", "Au", "Au", "Au", "Au"], "positions_angstrom": [[-5.466, 0.146, 5.868], [-12.945, 0.146, 5.868], [-8.052, -0.55, 6.548], [-7.571, 4.885, 6.548], [-7.205, 2.365, 6.185], [-7.687, -3.07, 6.185], [-6.702, -1.518, 5.5], [-6.221, 3.917, 5.5], [-11.514, -0.266, 7.16], [-4.035, -0.266, 7.16], [-8.926, -2.094, 7.436], [-8.445, 3.341, 7.436], [-6.665, 0.72, 7.097], [-7.146, -4.715, 7.097], [-10.702, -1.953, 7.128], [-3.223, -1.953, 7.128], [-13.277, -0.723, 8.332], [-5.798, -0.723, 8.332], [-8.872, -3.904, 8.319], [-8.391, 1.531, 8.319], [-8.604, -1.261, 9.078], [-8.123, 4.174, 9.078], [-5.748, 1.802, 8.541], [-6.229, -3.633, 8.541], [-3.409, 0.478, 9.152], [-10.888, 0.478, 9.152], [-4.297, 3.025, 8.436], [-4.778, -2.41, 8.436], [-7.641, -2.754, 9.97], [-7.16, 2.681, 9.97], [-5.335, 0.293, 9.916], [-12.814, 0.293, 9.916], [-1.669, 0.529, 9.919], [-9.148, 0.529, 9.919], [-7.137, 0.518, 10.551], [-7.619, -4.917, 10.551], [-9.756, -3.256, 10.812], [-9.275, 2.178, 10.812], [-12.428, -1.273, 10.901], [-4.956, -1.272, 10.908], [-4.701, 1.436, 11.466], [-12.189, 1.444, 11.475], [-9.598, -0.503, 11.524], [-2.12, -0.492, 11.53], [-6.9, 3.274, 11.822], [-7.381, -2.168, 11.848], [-7.36, -0.034, 12.367], [-6.921, 5.428, 12.379], [-11.32, -0.052, 12.448], [-3.84, -0.025, 12.514], [-9.34, -2.21, 12.455], [-8.843, 3.248, 12.448], [-5.102, 2.976, 12.484], [-5.575, -2.439, 12.499], [-11.149, -2.217, 13.105], [-3.646, -2.225, 13.108], [-13.224, -0.534, 13.329], [-5.712, -0.526, 13.365], [-8.89, -3.998, 13.291], [-8.372, 1.433, 13.251], [-8.74, -1.237, 14.01], [-8.236, 4.221, 14.015], [-5.613, 2.178, 14.143], [-6.048, -3.246, 14.178], [-3.413, 0.644, 14.554], [-10.884, 0.616, 14.578], [-11.328, -2.656, 15.137], [-10.779, 2.839, 15.1], [-7.62, -2.283, 15.23], [-7.195, 3.124, 15.277], [-5.337, 0.248, 15.05], [-12.824, 0.219, 14.981], [-1.493, 0.658, 14.9], [-8.955, 0.647, 14.824], [-7.207, 0.145, 15.589], [-7.65, -5.151, 15.607], [-9.517, -3.167, 15.792], [-9.007, 2.237, 15.764], [-12.333, -1.282, 15.896], [-4.805, -1.258, 15.909], [-9.699, 1.687, 17.976], [-12.131, 3.31, 17.968], [-13.884, 1.102, 17.974], [-15.833, -1.259, 17.962], [-14.39, 5.31, 18.051], [-16.185, 3.068, 17.93], [-18.067, 0.473, 17.855], [-11.468, -0.538, 17.901], [-20.426, 2.013, 17.697], [-7.544, 2.061, 19.817], [-9.958, 3.825, 19.838], [-11.815, 1.382, 19.888], [-13.665, -1.114, 19.749], [-12.227, 5.604, 19.839], [-14.169, 3.2, 19.883], [-16.039, 0.835, 19.833], [-16.498, 5.027, 19.879], [-18.395, 2.613, 19.756], [-9.718, 1.705, 21.752], [-12.051, 3.517, 21.752], [-13.927, 1.101, 21.752], [-15.803, -1.314, 21.752], [-14.384, 5.328, 21.752], [-16.26, 2.913, 21.752], [-18.136, 0.497, 21.752], [-11.594, -0.711, 21.752], [-20.468, 2.309, 21.752], [-7.614, 2.007, 23.802], [-9.947, 3.818, 23.802], [-11.823, 1.403, 23.802], [-13.699, -1.012, 23.802], [-12.279, 5.63, 23.802], [-14.155, 3.215, 23.802], [-16.031, 0.799, 23.802], [-16.488, 5.026, 23.802], [-18.364, 2.611, 23.802]]}, "notes_on_the_results": {"warnings": ["The interface on the other reconstruction lies within 0.1 J/m² of this one, which is too near to tell which would form. It has a height of 1.84 Å. It has a barrier of 2.15 eV.", "The film lies on a reconstruction that, when bare, is 0.21 J/m² above the other. The work to part assumes that the face has time to rebuild as it's bared, and would be 0.75 J/m² if it hadn't.", "The face's reconstructions come from short searches, so the film or the bare face may prefer yet another.", "To fit the cell, the film's area is enlarged by over 5%. The metal's surface energy is that strained film's. The comparison with measurements used unstrained ones, so it doesn't test this one.", "The work to part, the contact angle and any cap on the work of adhesion are the strained film's too. A thick film or a drop would shed the strain, and its values would need a less strained cell."], "why_null": "work_to_part_by_PET_MAD_J_per_m2 and given_back_as_sides_relax_J_per_m2 weren't calculated for the slabs that give the work to part."}, "run_times": ["search of a film's placings with PET-MAD (116 atoms): 97 s on 16 vCPUs (AMD EPYC).", "r²SCAN+rVV10 relaxation of a slab, 5 runs (36 to 116 atoms): 40 to 653 s each on 16 vCPUs (AMD EPYC, Intel Xeon).", "r²SCAN+rVV10 single point of a bare slab, 2 runs (80 atoms): 57 to 107 s each on 16 vCPUs (Intel Xeon).", "r²SCAN+rVV10 single point of a bare film in the DFT code, 2 runs (36 atoms): 45 to 46 s each on 16 vCPUs (Intel Xeon).", "r²SCAN+rVV10 single point of a joined cell, 2 runs (116 atoms): 158 to 170 s each on 16 vCPUs (Intel Xeon).", "r²SCAN+rVV10 single point of a crystal (10 atoms): 14 s on 16 vCPUs (Intel Xeon).", "HSE06 single point of a crystal (10 atoms): 11 s on 16 vCPUs (AMD EPYC).", "search of a film's placings with PET-MAD (116 atoms): 127 s on 16 vCPUs (AMD EPYC).", "r²SCAN+rVV10 relaxation of a joined cell (116 atoms): 1,117 s on 16 vCPUs (Intel Xeon).", "r²SCAN+rVV10 relaxation of a bare slab, 2 runs (80 atoms): 291 to 601 s each on 16 vCPUs (Intel Xeon).", "r²SCAN+rVV10 relaxation of a bare film in the DFT code, 2 runs (36 atoms): 67 to 176 s each on 16 vCPUs (AMD EPYC, Intel Xeon).", "r²SCAN+rVV10 relaxation of a metal's crystal and slab, 2 runs (8 atoms): 19 to 34 s each on 16 vCPUs (AMD EPYC, Intel Xeon)."]}